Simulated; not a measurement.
{"film": "hydrogenated amorphous silicon carbide (SiC:H) with 42% H", "guest": "Ga", "method": "Plane-wave PAW DFT in our DFT code, at Γ, in fixed periodic cells with one added atom of the guest. Many starts were proposed by a learned potential, and r²SCAN found every structure here, with a cutoff of 330 eV, coarse grids and a held total spin. Energies are single points at those structures, with a free spin and the program's search for lower electronic states, in r²SCAN, r²SCAN+rVV10 and PBEsol at 570 eV, and in HSE06 and DD-PBE0 at 510 eV. (The cutoffs are smooth, and the program's warnings quote their upper ends, 10% higher.) Another method may prefer another site, spin or path than r²SCAN's. DD-PBE0 is PBE0 with 1/ε∞ of exact exchange, here 0.24. A full shell with a wide gap was tested for a magnetic state only in r²SCAN. There is no spin–orbit coupling, and no thermal or zero-point term. A cell's highest filled and lowest empty Kohn–Sham levels are given where they lie at the guest, shifted for its images, which can put them outside the gap.", "cells": "The film is modelled by 5 periodic cells, with no surface, which were chosen from 12 for a low energy and a wide gap. Each was built from chosen groups, with no dangling bond, by Wooten, Winer and Weaire's bond switching on our own rough springs, at a chosen 1.95 g/cm³, so its chemistry is assumed, and a deposited film has more defects. The learned potential PET-MAD-S 1.6 then relaxed each, with or without a brief anneal, and kept whichever of 70 or more local disturbances lowered it, and r²SCAN+rVV10 relaxed it to zero stress. This record uses 3 of them.", "check_against_measurements": "We found no measured energy of solution or charge level to check these against. Ten ions' bonds in silica, two silicate glasses and As₂Se₃ were a mean of 3.7% from those in X-ray absorption, and mostly too long, which missed our mark of 3%. The measured ions have compensating charges nearby, which these lack, and six are in a glass of another composition.", "known_errors": "Cells scatter by a median 0.14 eV, and in 10 trials another seed's first search moved the stablest energy by a mean of 0.15 eV (each about 6% of a typical one), and at worst by 0.65 eV. In cells four times as large, 9 energies at charge +1 moved by a mean of 0.02 eV (about 1%), 16 at +2 by 0.10 eV (2%), and 10 at higher charges by 0.25 eV (5%), and at worst by 0.53 eV. About a tenth of charged sites have a potential that is centred away from the guest, and can be further off. VASP's r²SCAN, at the same structures, differed from 21 energies of solution by a mean of 0.04 eV (1.5%). A search twice as hard found a site over 0.1 eV lower for 16 of 81 charges, and ended that much higher for 3. Real films have rarer and deeper sites, and other defects, than a few small cells do, and their density may differ.", "film_alone": {"atoms_in_a_cell": {"Si": 40, "C": 44, "H": 60}, "density_g_per_cm3": 1.98, "r²SCAN_permittivity_at_Γ_as_a_median_of_three_cells": {"static": 5.76, "optical": 4.25}, "gap_at_Γ_eV": {"r²SCAN": 3.09, "r²SCAN+rVV10": 3.06, "PBEsol": 2.67, "HSE06": 3.7, "DD-PBE0": 4.37}}, "definitions": "An energy of solution is that of moving one atom from its own crystal (orthorhombic (α) Ga, relaxed in each semilocal method on a dense mesh), or from the vacuum, to the lowest site found in a cell. Any electrons go to or from the middle of that method's gap. A real contact sets another Fermi level, and each eV higher adds the charge × 1 eV, so a negative energy needn't mean that the metal dissolves. A charge is the whole cell's, and needn't be the guest's oxidation state. Its images are corrected by Kumagai and Oba's scheme. Charges from 0 to +3 were tried. A learned potential relaxed over 100 starts in a cell, in its voids and its bonds, and at each charge r²SCAN relaxed the lowest few and some others. In cell 1 r²SCAN also started from low sites found there for Tl. The guest replaces no atom, so a slow reaction with the film could end lower. A charge has values only if r²SCAN leaves no loose electron, hole or spin in the film in at least half of the cells, though the film's own bonds may take up or give a pair of electrons. A level under 0 or over the gap lies in a band. Two of the film's atoms count as bonded up to 0.33 Å over their covalent radii's sum, unless both are Si, Ge, B or P and they share two or more N, O or C neighbours. A bond is listed as broken or made only if their distance also changes by over 0.5 Å, and a metal's contacts with metals, Si or Ge aren't listed.", "stablest_charge_at_mid-gap": {"r²SCAN": "0", "r²SCAN+rVV10": "0", "PBEsol": "0", "HSE06": "0", "DD-PBE0": "0"}, "its_mean_energy_of_solution_eV": {"from_its_crystal": {"r²SCAN": 1.8, "r²SCAN+rVV10": 1.7, "PBEsol": 1.79}, "from_the_free_atom": {"r²SCAN": -1.04, "r²SCAN+rVV10": -1.33, "PBEsol": -1.28, "HSE06": -0.69, "DD-PBE0": -0.68}}, "references'_moments_μB": {"the_free_atom": 1.0}, "mean_charge_levels_over_the_valence_edge_eV": {"r²SCAN": {"+1/0": 1.15}, "r²SCAN+rVV10": {"+1/0": 1.13}, "PBEsol": {"+1/0": 1.18}, "HSE06": {"+1/0": 1.7}, "DD-PBE0": {"+1/0": 2.04}}, "methods_agree_on": {"the_stablest_charge": true, "the_sign_from_its_crystal": true, "the_sign_from_the_free_atom": true}, "by_charge": {"0": {"mean_from_its_crystal_eV": {"r²SCAN": 1.8, "r²SCAN+rVV10": 1.7, "PBEsol": 1.79}, "mean_from_the_free_atom_eV": {"r²SCAN": -1.04, "r²SCAN+rVV10": -1.33, "PBEsol": -1.28, "HSE06": -0.69, "DD-PBE0": -0.68}, "r²SCAN_lowest_sites": {"cell 1": {"from_its_crystal_eV": 2.31, "the_same_in_VASP_6.6.1_eV": 2.32, "film's_bonds_changed": {"broken": {"C–H": 1}}, "neighbours_Å": "H 1.56, H 1.91, C 1.99", "cell's_moment_μB": 1.0, "guest's_Hirshfeld_moment_μB": 0.36, "atoms_within_3.6_Å_of_the_guest_xyz": "H 0.93 0.38 1.20; H 1.46 -0.02 -1.24; C -0.58 -1.90 -0.08; H 0.38 2.19 -0.27; Si 0.67 0.55 -2.45; H 2.63 1.09 0.23; H 0.19 -1.09 2.72; Si -1.65 -1.99 1.42; H -1.89 2.37 -0.09; Si 0.91 -2.98 -0.25; Si -3.02 0.30 -0.87; C -2.98 -0.64 0.86; H 1.94 -1.87 1.67; C -2.25 2.02 -1.06; Si -1.92 -2.27 -1.35; H 2.16 -1.63 -1.95; Si -0.97 2.36 -2.36; C -0.76 -1.53 3.07"}, "cell 2": {"from_its_crystal_eV": 1.36, "film's_bonds_changed": {"broken": {"Si–Si": 1, "Si–C": 1}}, "neighbours_Å": "C 1.94, Si 2.35, Si 2.39, Si 2.54", "cell's_moment_μB": 1.0, "guest's_Hirshfeld_moment_μB": 0.18, "atoms_within_3.6_Å_of_the_guest_xyz": "C -0.98 0.87 -1.44; Si 0.78 -1.71 1.41; Si -0.29 1.80 1.55; H -0.34 1.59 -1.93; Si -2.06 -1.15 0.94; H 0.47 -2.44 -0.80; H 2.21 0.77 -1.25; Si -2.36 1.68 -0.39; H 1.96 2.32 -0.55; C -0.94 -2.42 1.69; H 2.93 0.57 1.15; Si -1.85 -0.03 -2.72; C 1.50 -0.87 2.88; H 3.16 -0.47 -1.09; C -1.44 3.00 0.60; C 2.66 1.76 -1.19; H 0.32 3.10 -1.41; H 1.74 -2.79 1.03; Si 2.38 0.72 2.52; C -0.04 -3.39 -1.02"}, "cell 3": {"from_its_crystal_eV": 1.74, "film's_bonds_changed": {"broken": {"Si–C": 2}}, "neighbours_Å": "C 1.98, C 1.99, Si 2.35", "cell's_moment_μB": 1.0, "guest's_Hirshfeld_moment_μB": 0.19, "highest_filled_level": {"over_the_film's_valence_edge_eV": 0.17, "share_on_the_guest": 0.13}, "lowest_empty_level": {"over_the_film's_valence_edge_eV": 1.3, "share_on_the_guest": 0.2}, "atoms_within_3.6_Å_of_the_guest_xyz": "C -1.92 -0.34 -0.32; C 1.08 0.00 1.67; Si 0.86 2.08 -0.68; Si -1.41 -2.06 -0.45; Si 2.67 0.24 0.76; H -0.16 -0.25 -2.79; H 2.75 -0.87 -0.22; Si -2.79 0.19 1.21; Si 1.05 1.79 2.26; Si -2.36 0.45 -1.93; H 1.28 -2.84 0.13; C 0.27 3.04 0.95; C 2.65 1.82 -0.23; C -0.92 0.46 -3.13; C -2.09 -0.65 2.79; H -1.62 -2.62 -1.79; Si 1.32 -1.12 3.13"}}}, "+1": {"mean_from_its_crystal_eV": {"r²SCAN": 2.2, "r²SCAN+rVV10": 2.09, "PBEsol": 1.95}, "mean_from_the_free_atom_eV": {"r²SCAN": -0.64, "r²SCAN+rVV10": -0.94, "PBEsol": -1.12, "HSE06": -0.53, "DD-PBE0": -0.53}, "r²SCAN_lowest_sites": {"cell 1": {"from_its_crystal_eV": 2.19, "the_same_in_VASP_6.6.1_eV": 2.2, "charge_correction_in_that_eV": 0.28, "film's_bonds_changed": "none", "neighbours_Å": "H 2.00, H 2.04, H 2.07", "cell's_moment_μB": 0, "atoms_within_3.6_Å_of_the_guest_xyz": "H 1.06 -0.16 -1.69; H 0.96 0.49 1.73; H 1.09 1.73 -0.33; H -1.10 1.28 -1.89; H -1.07 -0.21 2.41; H -1.51 2.25 0.15; H 2.67 -0.53 0.34; H -2.46 -1.43 0.15; H 0.65 -2.45 1.42; H -2.75 0.98 0.15; Si 1.10 0.79 -2.89; C -0.59 1.54 -2.83; C -2.58 2.04 0.02; H 0.47 2.86 1.64; Si 2.30 0.34 2.46; C -1.19 -1.11 3.02; H 2.86 -1.60 -1.05; H -1.69 -1.85 2.40; H 0.78 -2.23 -2.60; C 3.22 -0.76 1.26; H -2.34 -0.32 -2.65"}, "cell 2": {"from_its_crystal_eV": 2.03, "charge_correction_in_that_eV": 0.25, "film's_bonds_changed": {"broken": {"Si–C": 2}, "made": {"Si–Si": 1, "Si–H": 1}}, "neighbours_Å": "C 1.91, C 2.00, Si 2.33", "cell's_moment_μB": 0, "atoms_within_3.6_Å_of_the_guest_xyz": "C -1.30 -1.32 0.46; C -0.04 1.34 -1.49; H -0.24 1.91 1.08; Si 2.11 -0.49 0.87; H -2.10 -1.30 -0.28; Si -0.64 0.18 -2.82; Si 1.12 2.35 1.49; Si -0.58 -3.03 0.04; Si 1.68 1.85 -2.04; C 2.24 1.01 2.09; C 0.51 -1.38 -2.91; C 3.14 -0.65 -0.78; H -2.82 -0.49 -1.66; H -2.12 2.54 -0.23; Si -2.26 -1.40 2.05; H -0.18 -0.51 3.33; Si -1.26 2.82 -1.41; H -1.03 1.00 3.23; Si 2.31 -1.00 -2.56; C -2.38 -0.51 -2.65"}, "cell 3": {"from_its_crystal_eV": 2.37, "charge_correction_in_that_eV": 0.28, "film's_bonds_changed": "none", "neighbours_Å": "H 2.09", "cell's_moment_μB": 0, "atoms_within_3.6_Å_of_the_guest_xyz": "H 0.67 0.48 -1.92; H -1.07 -1.26 -1.36; H -1.94 -0.43 1.30; H 0.21 -0.72 2.38; C 2.36 -1.38 0.32; H 1.47 1.46 1.98; Si -0.64 -2.73 -1.26; C -0.29 -3.04 0.52; Si 1.27 -2.50 1.40; H -1.16 -2.72 1.08; Si 1.73 1.52 -2.27; Si 3.18 0.33 0.44; H -3.07 0.80 -0.90; H -0.08 2.90 -1.62; C 2.47 1.03 2.03; C 0.83 -1.48 2.91; Si 2.44 -2.30 -1.28"}}}}, "charges_with_no_value": {"+2": "In r²SCAN a hole lies in the film, or in a new bond between its anions, in most or all of the cells.", "+3": "In r²SCAN a hole lies in the film, or in a new bond between its anions, in most or all of the cells."}, "doubts": ["Some of these results are doubtful; see the notes after them."], "notes_on_the_results": {"doubts": ["No lower charge than the stablest was tried."]}, "run_times": ["relaxations with a learned potential, and not DFT, 24 runs (145 atoms): 4 to 28 s each on one shared H100.", "relaxations at each charge, in r²SCAN at the searches' cutoff, in our DFT code, 3 runs (145 atoms): 745 to 1,623 s each on 8 vCPUs (AMD EPYC, Intel Xeon).", "relaxations at each charge, in r²SCAN at the searches' cutoff, in our DFT code, 3 runs (145 atoms): 50 to 147 s each on 4 vCPUs (AMD EPYC 9755, Intel Xeon).", "single points in r²SCAN, then r²SCAN+rVV10, then PBEsol, with the search for lower states, in our DFT code, 9 runs (144 to 145 atoms): 31 to 549 s each on 8 vCPUs (AMD EPYC, Intel Xeon).", "single points in HSE06, then DD-PBE0, with the search for lower states, in our DFT code, 3 runs (144 atoms): 13 to 19 s each on one H200.", "relaxations of the film with the guest taken out, in r²SCAN at the searches' cutoff, in our DFT code, 3 runs (144 atoms): 80 to 528 s each on 4 vCPUs (AMD EPYC, Intel Xeon).", "single points in HSE06, then DD-PBE0, with the search for lower states, in our DFT code, 6 runs (145 atoms): 13 to 40 s each on one H100.", "the free atom in r²SCAN, in our DFT code (1 atoms): 166 s on 8 vCPUs (AMD EPYC).", "the free atom in r²SCAN+rVV10, in our DFT code (1 atoms): 173 s on 8 vCPUs (AMD EPYC).", "the free atom in PBEsol, in our DFT code (1 atoms): 154 s on 8 vCPUs (AMD EPYC).", "the free atom in HSE06, in our DFT code (1 atoms): 164 s on 8 vCPUs (AMD EPYC).", "the free atom in DD-PBE0, in our DFT code (1 atoms): 156 s on 8 vCPUs (AMD EPYC).", "the guest's own crystal, relaxed in r²SCAN, in our DFT code (4 atoms): 36 s on 8 vCPUs (AMD EPYC).", "the guest's own crystal, relaxed in r²SCAN+rVV10, in our DFT code (4 atoms): 31 s on 8 vCPUs (AMD EPYC).", "the guest's own crystal, relaxed in PBEsol, in our DFT code (4 atoms): 22 s on 8 vCPUs (AMD EPYC)."]}